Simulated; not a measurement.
{"formula": "PdPt3Ga4", "space_group": "R3", "property": "relaxed structure and formation energy", "method": {"name": "r²SCAN", "program": "our DFT code", "known_error": "On alloys and other crystals with few anions or none in our tests, it missed measured formation enthalpies by 0.05 eV per atom and volumes by 1.5% on average. Its competing phases and elements may have used any of our builds. Put on one zero, their energies agreed within 0.13 meV per atom in nine of ten, but about one magnetic run in fifty ended in another state."}, "notes": ["A learned potential took the relaxation's first steps, and DFT finished it. No distortion of lower symmetry was looked for, except any that an order of spins or orbitals brings, so the crystal may be unstable against one.", "The values with spin–orbit coupling rest on a further run, with no atom moved. All the others leave it out. In our tests on six compounds, our DFT code and VASP differed by 0.01 eV per atom on average in the coupling's effect on the formation energy.", "The hull is built from a list of measured and predicted phases of these elements, in the same method. Most of those were relaxed by a learned potential and then loosely by DFT, which in a few left the potential's cell as it was.", "In our tests the cohesive energies of 22 transition metals missed by 0.4 eV per atom on average, and a compound carries its elements' errors in proportion.", "The states at the Fermi level are averaged over about 0.1 eV.", "A label such as Ga1 counts that element's sites, in the structure's order.", "The formation energy is relative to fcc Pd (ferromagnetic in r²SCAN, unlike the real metal; the moments lower that metal by about 10 meV per Pd atom), fcc Pt and α-Ga.", "Our list of phases has no other structure of this formula, so none was compared."], "values": {"formation_energy_eV_per_atom": -0.684, "energy_above_hull_meV_per_atom": 13, "cohesive_energy_eV_per_atom": 4.75, "band_gap_eV": 0.0, "states_at_fermi_level_per_eV_per_atom": 0.21, "unenhanced_sommerfeld_coefficient_mJ_per_K2_per_mol_of_atoms": 0.5, "density_g_per_cm3": 13.57, "volume_Å3_per_atom": 14.85, "magnetic_order": "none", "formation_energy_with_spin_orbit_eV_per_atom": -0.658, "band_gap_with_spin_orbit_eV": 0.0, "states_at_fermi_level_with_spin_orbit_per_eV_per_atom": 0.21, "dimensions_of_bonding": 3, "is_polar": true, "nearest_neighbours_Å": {"Pt–Ga": 2.57, "Pd–Ga": 2.58}, "neighbours": {"Pd": "7 Ga (3 at 2.58, 1 at 2.59 and 3 at 2.71 Å) and 6 Pt (3 at 3.01 and 3 at 3.02 Å)", "Pt": "7 Ga at 2.57 to 2.70 Å, 2 Pd at 3.01 and 3.02 Å and 4 Pt (2 at 3.02 and 2 at 3.05 Å)", "Ga1": "1 Pd at 2.59 Å, 6 Pt (3 at 2.61 and 3 at 2.68 Å) and 6 Ga (3 at 3.03 and 3 at 3.04 Å)", "Ga2": "5 Pt at 2.57 to 2.70 Å, 2 Pd at 2.58 and 2.71 Å and 6 Ga at 3.03 to 3.06 Å"}, "lowest_mixture_of_other_formulas": [{"formula": "PtGa", "space_group": "P6_3/mmc", "share_of_atoms": 0.667, "formation_energy_eV_per_atom": -0.708, "structure_is_from": "Alexandria"}, {"formula": "Pd3PtGa4", "space_group": "R3", "share_of_atoms": 0.333, "formation_energy_eV_per_atom": -0.673, "structure_is_from": "OQMD"}], "energy_above_that_mixture_meV_per_atom": 13}, "structure": {"cell": {"a": 6.937, "c": 8.548}, "sites": [["Pd", "3a", 0, 0, 0], ["Pt", "9b", 0.0273, 0.7612, 0.4717], ["Ga", "3a", 0, 0, 0.6969], ["Ga", "9b", 0.1031, 0.3937, 0.9067]], "relaxed_in": "r²SCAN", "before_relaxation": {"source": "a calculated one from the Open Quantum Materials Database", "space_group": "R3", "cell": {"a": 7.007, "c": 8.638}, "sites": [["Pd", "3a", 0, 0, 0], ["Pt", "9b", 0.0279, 0.7616, 0.4711], ["Ga", "3a", 0, 0, 0.6957], ["Ga", "9b", 0.1036, 0.3937, 0.9061]]}}, "notes_on_the_results": {"notes": ["The relaxed crystal is itself among the listed phases, one from OQMD.", "No lower state came from starting with parallel spins.", "Its electrons could fill whole bands, but these overlap the next by at least 1.23 eV."]}, "run_times": {"relaxation_and_ground_state": ["The learned potential PET-MAD, first guess at the structure, which DFT may not use (8 atoms): 15 s on 4 vCPUs (AMD EPYC).", "Our DFT code, r²SCAN single point, 5 runs (8 atoms): from 9 s (250 k-points, light settings) to 34 s (686 k-points) on 4 vCPUs (AMD EPYC), summing to 95 s.", "Our DFT code, r²SCAN relaxation (8 atoms, 324 k-points, 5 steps): 10 s on 16 vCPUs (AMD EPYC).", "Our DFT code, r²SCAN single point with band energies (8 atoms, 432 k-points, bands at 342 k-points): 20 s on 16 vCPUs (AMD EPYC).", "Our DFT code, r²SCAN single point with density of states (8 atoms, 175 k-points, 1,400-point k-mesh for the density of states): 12 s on 16 vCPUs (AMD EPYC).", "Our DFT code, r²SCAN+SOC single point with density of states (8 atoms, 175 k-points, 1,400-point k-mesh for the density of states): 33 s on 16 vCPUs (AMD EPYC).", "Together these used 27 vCPU-minutes."]}}